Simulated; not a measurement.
{"formula": "BaSb2F12", "space_group": "P-1", "property": "Seebeck coefficient against doping and temperature", "of": {"carriers": "electrons"}, "method": {"name": "Boltzmann equation at a constant relaxation time, on r²SCAN's bands with spin–orbit coupling and without rVV10", "program": "The DFT code and BoltzTraP2 26.3.1", "known_error": "In our only tests with gaps over 1 eV in r²SCAN, on three oxides and TiCoSb, whose gaps reach 2.2 eV, it fell short of all 14 measured coefficients, typically by a third. Our checks add no k-points between the lines that a note describes, so a value can occasionally be off by several times what they show, above all where many bands cross near an edge, as in a supercell."}, "notes": ["Each mass is that of one parabolic band with as many electrons and the same conductivity or Seebeck coefficient.", "The values without an axis are for grains of all orientations side by side. In so low a symmetry the axes are the conductivity's principal ones, which are found anew at each doping and temperature.", "While one sign of carrier conducts, the coefficient depends on how the relaxation time changes with energy, and not on its length. The second set of values has scattering in proportion to the density of states, which in doped crystals missed measurements by more, nearly always falling short, and sometimes had the wrong sign.", "The highest power factor is sought among the dopings of 10¹⁷ to 10²¹ per cm³ that give the coefficient the carriers' own sign, and leave the Fermi level within 0.5 eV of the gap.", "Doping only moves the Fermi level in the static crystal's bands, which is crude at 10²¹ per cm³. Phonon drag and polarons are left out, and whether the crystal can be so doped or so heated isn't calculated.", "The remaining notes are on the crystal's structure and ground state.", "The gap of a halide in r²SCAN+rVV10 is typically 25 to 35% too narrow, by our tests."], "values": {"net_doping_per_cm3": [1e+18, 1e+19, 1e+20, 1e+21], "seebeck_coefficient_microvolt_per_K": {"300 K": [-464, -270, -104, -24], "600 K": [-556, -358, -173, -45], "900 K": [-608, -411, -220, -66]}, "seebeck_coefficient_with_scattering_by_density_of_states_microvolt_per_K": {"300 K": [-417, -224, -69, -3], "600 K": [-504, -307, -126, -7], "900 K": [-553, -356, -166, -16]}, "seebeck_coefficient_by_axis_microvolt_per_K": {"best conducting": {"300 K": [-464, -270, -104, -23], "600 K": [-555, -358, -173, -44], "900 K": [-607, -409, -217, -72]}, "second": {"300 K": [-464, -270, -104, -25], "600 K": [-556, -358, -173, -48], "900 K": [-610, -412, -221, -69]}, "third": {"300 K": [-464, -270, -104, -25], "600 K": [-556, -359, -174, -42], "900 K": [-609, -412, -220, -55]}}, "conductivity_over_relaxation_time_1e18_per_ohm_m_s": {"300 K": [0.034, 0.34, 3.2, 24], "600 K": [0.032, 0.32, 3.1, 23], "900 K": [0.03, 0.3, 2.9, 21]}, "conductivity_over_relaxation_time_by_axis_1e18_per_ohm_m_s": {"best conducting": {"300 K": [0.036, 0.35, 3.4, 25], "600 K": [0.033, 0.33, 3.2, 23], "900 K": [0.031, 0.31, 3.0, 22]}, "second": {"300 K": [0.034, 0.34, 3.2, 24], "600 K": [0.032, 0.32, 3.1, 23], "900 K": [0.03, 0.29, 2.9, 22]}, "third": {"300 K": [0.033, 0.33, 3.1, 23], "600 K": [0.031, 0.31, 3.0, 22], "900 K": [0.029, 0.28, 2.8, 20]}}, "fermi_level_above_the_conduction_band_bottom_eV": {"300 K": [-0.07, -0.01, 0.09, 0.38], "600 K": [-0.21, -0.08, 0.06, 0.37], "900 K": [-0.36, -0.18, 0.02, 0.35]}, "conductivity_mass_in_electron_masses": {"300 K": [0.83, 0.83, 0.87, 1.2], "600 K": [0.88, 0.88, 0.91, 1.2], "900 K": [0.95, 0.95, 0.98, 1.3]}, "seebeck_mass_in_electron_masses": {"300 K": [0.8, 0.8, 0.81, 0.8], "600 K": [0.81, 0.81, 0.82, 0.75], "900 K": [0.81, 0.81, 0.82, 0.75]}, "highest_power_factor_over_relaxation_time_1e10_W_per_m_K2_s": {"300 K": 3.6, "600 K": 9.5, "900 K": 16}, "doping_at_that_power_factor_per_cm3": {"300 K": 6e+19, "600 K": 2e+20, "900 K": 2e+20}, "seebeck_coefficient_at_that_power_factor_microvolt_per_K": {"300 K": -134, "600 K": -141, "900 K": -153}, "gap_of_these_bands_eV": 5.92}, "structure": {"cell": {"a": 4.916, "b": 4.924, "c": 8.864, "alpha": 101.96, "beta": 91.98, "gamma": 96.94}, "sites": [["Ba", "1a", 0, 0, 0], ["Sb", "2i", 0.4023, 0.3105, 0.7181], ["F", "2i", 0.1253, 0.4637, 0.8501], ["F", "2i", 0.1724, 0.9657, 0.7027], ["F", "2i", 0.2405, 0.4017, 0.547], ["F", "2i", 0.3116, 0.8524, 0.3812], ["F", "2i", 0.3781, 0.336, 0.2176], ["F", "2i", 0.4593, 0.7797, 0.092]], "relaxed_in": "r²SCAN+rVV10", "starting_structure": "a calculated one from the Materials Project"}, "ground_state": {"method": "r²SCAN+rVV10", "program": "dft", "energy_above_hull_meV_per_atom": 0, "magnetic_order": "none"}, "notes_on_the_results": {"notes": ["The bands have a gap of 5.92 eV, against a gap of 5.91 eV without spin–orbit coupling.", "Within 0.3 eV of their bottom, the conduction bands have minima at Γ (one valley).", "The sums count the calculated bands' states within 1.2 eV of the band edges, with BoltzTraP2's limit on the Fermi function's argument (fd._FD_XMAX) set to 60. For the second set, our script finds the mean squared velocity at each energy in bins of 0.005 meV, on up to eight randomly shifted k-meshes.", "BoltzTraP2 interpolated the bands from 1,204 k-points that symmetry leaves distinct, and misses further points near the edges by about 1 meV. The crystal's lattice planes lie up to 8.7 Å apart, so each k-point near a band edge was put on a line of 16 across the zone, at right angles to those planes. As a check, the sums were repeated with lines of half as many, and with a Fourier series that is smoother from one line to the next, each time with other random shifts. That changes the given tables of Seebeck coefficients and conductivities by 4% or less, with a coefficient's size taken as at least 86 μV/K and at most 500.", "The remaining notes are on the crystal's structure and ground state.", "The crystal's relaxation began in space group P1 with 15 atoms in the primitive cell, and ended within 0.03 Å of the higher symmetry of space group P-1."]}, "run_times": {"this_property": ["r²SCAN single point (15 atoms, 48 k-points): 14 s on 4 vCPUs (AMD EPYC).", "r²SCAN single point (15 atoms, 192 k-points): 14 s on 16 vCPUs (AMD EPYC).", "r²SCAN single point with band energies (15 atoms, 48 k-points, bands at 184 k-points): 17 s on 16 vCPUs (AMD EPYC).", "r²SCAN single point with band energies (15 atoms, 48 k-points, bands at 37 k-points): 22 s on 4 vCPUs (AMD EPYC).", "r²SCAN+SOC single point with band energies, 7 runs (15 atoms, 48 k-points): from 73 s (bands at 100 k-points) to 4.8 min (bands at 208 k-points) on 16 vCPUs, summing to 18 min.", "BoltzTraP2, band interpolation and Boltzmann transport, 3 runs (15 atoms, 20 bands): from 48 s (604 irreducible k-points) to 72 s (1,204 irreducible k-points) on 4 vCPUs (Intel Xeon), summing to 3.0 min.", "BoltzTraP2, band interpolation and search for valleys (15 atoms, 20 bands, 171 irreducible k-points): 2 s on 4 vCPUs (AMD EPYC).", "Together these used 5.3 vCPU-hours."]}}